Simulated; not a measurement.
{"fragment": "AlH3(N(CH3)3)", "formula": "AlC3H12N", "covered_by": "acac*, 5 in the cell, or 3.1 a nm²", "abbreviations": {"acac": "acetylacetonate, C5H7O2"}, "face": "Ir(111)", "about": "Part of a network of reactions for the thermal atomic layer deposition of Ir on itself. The slab was cut from the crystal at rev-vdW-DF2's lattice (a = 3.859 Å), and is 11.1 Å thick, with its lowest 67% of atoms held. In rev-vdW-DF2's tests of this slab with Cl, CO and an adatom, a finer k-mesh than the energies' moved an energy of adsorption by up to 0.02 eV (1.0%), a wider cell (where the site was the same) by 0.05 eV (2.3%), and more held layers by 0.06 eV (2.9%), where the percentages are of those energies' mean size.", "method": "Plane-wave PAW DFT in our DFT code. rev-vdW-DF2 made the structures and vibrations, from starts that learned potentials proposed, and r²SCAN+rVV10, optB88-vdW and RPBE are single points on those structures. optB88-vdW is close kin to rev-vdW-DF2, so their agreement shows little. RPBE has no dispersion, so it binds large fragments too weakly, to the slab and to each other. A star marks what is adsorbed. Energies are electronic, with no zero-point energy unless they say so. PET-MAD ran with D3 dispersion. The slab is Ir150, with its lowest 100 atoms held, in a cell of 1.61 nm² by 30 Å, with a dipole correction. Its k-mesh is 2×2 shifted for structures and 3×3 shifted for energies, which are extrapolated from a Gaussian smearing of 0.2 eV. Each energy had a search for lower electronic states. rev-vdW-DF2's also tested for a magnet, and the other methods have spin only where it found one. In a bond or a structure the slab's atoms are marked (s) and the layer's (l), and z is from the slab's highest atom under the layer alone. Atoms count as bonded within 1.22 times the sum of their covalent radii plus 0.1 Å, and hollows of different stacking aren't told apart. Wavenumbers are with the slab held still, so by the reduced mass the stretch of a bond to one of its atoms is too low, by up to about half where that atom is much the lighter. The layer is held still too, so the stretch of a heavy atom's bond to one of its light atoms can be several times too low. The layer's copies are spectators, and whatever the equation names is added to them. Every structure has that same count, which stay whole on the slab but are arranged anew, and its energy is taken against the layer alone, as its own search arranged it, which needn't be the lowest way. What is added can squeeze the spectators into the rest of a small cell, which can cost more than on a wide face at this coverage. Only a metal atom that is added, bare or in a complex, may bond to spectators, and not if one of its ligands is their like. Any other bond to one counts as another species, and so as another step. Whether such a layer would form, or last at a process's temperature, isn't tested here.", "the_layer_alone_in_rev-vdW-DF2": {"copies_by_their_bonds": {"C to 1 Ir; O to 1 Ir (×2)": 3, "C to 1 Ir (×2); O to 1 Ir (×2)": 2}}, "known_errors": ["Against 9 binding energies of H, O and small molecules on Ru, Rh and Ir, derived from measurements, the mean absolute error was 0.33 eV (29% of the mean size) in rev-vdW-DF2, 0.49 (43%) in r²SCAN+rVV10, 0.33 (29%) in optB88-vdW and 0.29 (25%) in RPBE. In rev-vdW-DF2, all of them were too strong. RPBE's error is mostly that of NH₃ and two alkanes, which it binds too weakly or not at all. In rev-vdW-DF2, 7 differences between them of over 0.2 eV (0.61 on average) were 25% off, and 100% had the right sign. So rev-vdW-DF2 missed our pass mark (0.2 eV and 25%, with differences under 50% off and 85% right in sign). Trends between faces are barely tested. No measured case had a halogen, a precursor or a large ligand, or was on Mo or a compound.", "In all 26 whole reactions that were checked against tabulated enthalpies (of metal halides, carbonyls and RuO₄), all four methods put the way from the gaseous precursor to the film too far uphill, by a mean 1.6 to 1.9 eV a molecule (47% to 57% of the mean size). Their spread doesn't show this error, and how it's shared among the steps is unknown.", "That check is of clean faces. Among spectators only two values were checked, water's binding among O on Ru and CO's barrier to burning among O on Rh (with 0.44 of a layer, against the measured 0.5), and the mean absolute error was 0.18 eV (20% of the mean size) in rev-vdW-DF2, 0.33 (37%) in r²SCAN+rVV10, 0.18 (21%) in optB88-vdW and 0.27 (30%) in RPBE. These are too few for a pass.", "A lower arrangement may exist. A fragment that is no step's reactant has seldom had such a start.", "Of 161 random states and tops on covered faces, a search twice as long from another seed found one lower by over 0.1 eV for 29 (18%), by 1.12 eV at most, and only a higher one for 25. It found one for 1 of the 2 that had none.", "In 14 random cases with no spin in the narrower cells, VASP's r²SCAN+rVV10 gave the saddles' heights over their two ends within 0.008 eV of this program's on average (1.0% of their mean size), and 0.04 eV at worst."], "search": "The learned potential PET-MAD relaxed 56 starts, and then 48 changes to the lowest. The starts brought the free molecule down onto the layer or into a hole in it, or took its poses from the clean face, so a lower form may lie behind a barrier. Some were set aside, as it broke up (7 starts); two spectators came within bonding distance (4 starts); it bonded to a spectator (2 starts); a spectator broke up (2 starts). Another learned potential relaxed the lowest again. DFT relaxed 5 of the proposed structures. The given state is from one that was taken from the path of a step.", "reaction": "AlH3(N(CH3)3)(g) → AlH3(N(CH3)3)*", "its_energy_eV": {"covered": {"rev-vdW-DF2": -3.52, "r²SCAN+rVV10": -4.12, "optB88-vdW": -3.33, "RPBE": -1.21, "range": "2.91 eV, 96% of their mean size (0.79 eV without RPBE)", "signs": "agree"}, "clean": {"rev-vdW-DF2": -4.49, "r²SCAN+rVV10": -5.29, "optB88-vdW": -4.27, "RPBE": -3.33}}, "rise_from_the_clean_face_eV": {"rev-vdW-DF2": 0.97, "r²SCAN+rVV10": 1.17, "optB88-vdW": 0.95, "RPBE": 2.12, "range": "1.17 eV, 90% of their mean size (0.22 eV without RPBE)", "signs": "agree"}, "in_rev-vdW-DF2": {"bonded": "Al to 3 Ir; H to 1 Ir (×3); Al to a spectator's O", "bonded_on_the_clean_face": "Al to 3 Ir; H to 1 Ir (×3)", "bonds_to_the_slab_Å": {"Al1–Ir(s)": [2.46, 2.52, 2.95], "H15–Ir(s)": [1.64], "H16–Ir(s)": [1.63], "H17–Ir(s)": [1.63]}, "own_bonds_Å": {"Al1–N6": 2.08, "C2–N6": 1.48, "N6–C7": 1.49, "N6–C11": 1.49, "Al1–H15": 1.9, "Al1–H16": 1.94}, "bader_charge_e": 1.62, "bader_charges_e": {"Al1": 2.34, "C2": 0.25, "N6": -1.11, "C7": 0.25, "C11": 0.29}, "work_function_eV": {"the_layer_alone": 3.24, "with_it": 3.24}, "wavenumbers_cm-1": "72 129 143 165 181 228 262 286 292 328 356 410 439 461 506 520 525 526 655 810 866 874 968 980 1031 1084 1100 1207 1219 1226 1382 1399 1416 1425 1439 1442 1452 1454 1469 1934 1973 1992 2912 2916 2925 3002 3004 3047 3053 3078 3083", "to_the_nearest_spectators_Å": ["Al1–O(l) 1.76", "H3–O(l) 2.08", "H4–O(l) 2.14"], "structure_Å": "Al1 0.00 0.00 1.94; C2 -1.23 -1.99 3.87; H3 -2.00 -2.07 3.10; H4 -0.49 -2.76 3.65; H5 -1.66 -2.14 4.88; N6 -0.56 -0.67 3.83; C7 -1.48 0.40 4.31; H8 -2.31 0.52 3.61; H9 -1.88 0.12 5.31; H10 -0.93 1.34 4.39; C11 0.61 -0.76 4.75; H12 1.12 0.20 4.81; H13 0.26 -1.09 5.74; H14 1.31 -1.51 4.35; H15 1.12 -1.47 1.50; H16 -0.88 1.66 1.46; H17 -1.88 -0.91 1.52; Ir(s) -1.87 -1.02 -0.10; Ir(s) 0.91 -1.07 -0.08; Ir(s) -0.54 1.38 -0.10; O(l) 1.11 1.08 2.77; O(l) -3.31 -3.06 1.82; O(l) -0.17 -3.77 1.79"}, "notes": ["Some of the clean face's values are from a cell of another width."], "doubts": ["Some of these results are doubtful; see the notes after them."], "notes_on_the_results": {"doubts": ["AlH3(N(CH3)3)* is 0.51 eV higher in rev-vdW-DF2 in the lowest pose found with no bond past the usual limit.", "In rev-vdW-DF2 1 of 5 starts of AlH3(N(CH3)3)* didn't stay as they were. The lowest of those became AlH2(N(CH3)3)* + H*, 0.52 eV above the given state, which may be short-lived.", "On PET-MAD 12 of 56 starts of AlH3(N(CH3)3)* broke up, so it may split where it reaches the slab, as most of those starts put it in a ready hole in the layer. Its state is only the lowest that stayed whole.", "On PET-MAD 40 of 112 starts of AlH3(N(CH3)3)* on the clean face broke up, so it may split as it lands. Its state is only the lowest that stayed whole."]}, "run_times": ["a search for a fragment's layers with the learned potential PET-MAD (276 atoms): 7,503 s on 16 vCPUs (AMD EPYC).", "anneals by molecular dynamics, and relaxations with a learned potential, and not DFT (220 atoms): 168 s on one shared H100.", "relaxations with a learned potential, and not DFT, 2 runs (220 to 237 atoms): 4 to 5 s each on one shared H100.", "rev-vdW-DF2 relaxation of a slab in our DFT code, 10 runs (220 to 237 atoms): 241 to 1,259 s each on 16 vCPUs (AMD EPYC, Intel Xeon).", "a run of our DFT code that needed more memory, 2 runs (220 to 237 atoms): 724 to 1,162 s each on 32 vCPUs (AMD EPYC, Intel Xeon).", "rev-vdW-DF2 single point on a slab in our DFT code, with a search for lower electronic states, 2 runs (220 to 237 atoms): 730 to 925 s each on 60 vCPUs (AMD EPYC, Intel Xeon).", "a search for a fragment's poses with the learned potential PET-MAD (167 atoms): 2,840 s on 16 vCPUs (Intel Xeon).", "a search for a fragment's poses among spectators with the learned potential PET-MAD (237 atoms): 4,815 s on 16 vCPUs (AMD EPYC).", "rev-vdW-DF2 single point on a slab in our DFT code, with a search for lower electronic states, 2 runs (220 to 237 atoms): 1,798 to 3,268 s each on 32 vCPUs (Intel Xeon).", "r²SCAN+rVV10 single point on a slab in our DFT code, with a search for lower electronic states, 4 runs (220 to 237 atoms): 500 to 630 s each on 32 vCPUs (AMD EPYC, Intel Xeon).", "optB88-vdW single point on a slab in our DFT code, with a search for lower electronic states, 4 runs (220 to 237 atoms): 180 to 367 s each on 32 vCPUs (AMD EPYC, Intel Xeon).", "RPBE single point on a slab in our DFT code, with a search for lower electronic states, 4 runs (220 to 237 atoms): 128 to 201 s each on 32 vCPUs (AMD EPYC, Intel Xeon).", "rev-vdW-DF2 single point on a slab in our DFT code, with a search for lower electronic states, 2 runs (220 atoms): 176 to 237 s each on 16 vCPUs (AMD EPYC, Intel Xeon).", "rev-vdW-DF2 force constants of an adsorbate by finite differences in our DFT code, 3 runs (237 atoms): 1,707 to 5,052 s each on 16 vCPUs (AMD EPYC, Intel Xeon).", "rev-vdW-DF2 relaxation with a molecule's height held in our DFT code, with the learned potential PET-MAD choosing the steps, 2 runs (237 atoms): 668 to 684 s each on 16 vCPUs (AMD EPYC)."]}